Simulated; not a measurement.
{"formula": "PdPt5Ag2", "space_group": "I4/mmm", "property": "relaxed structure and formation energy", "method": {"name": "r²SCAN", "program": "dft", "known_error": "On alloys and other crystals with few anions or none in our tests, it missed measured formation enthalpies by 0.05 eV per atom and volumes by 1.5% on average. Its competing phases and elements may have used any of our builds. Put on one zero, their energies agreed within 0.13 meV per atom in nine of ten, but about one magnetic run in fifty ended in another state."}, "notes": ["A learned potential took the relaxation's first steps, and DFT finished it. No distortion of lower symmetry was looked for, except any that an order of spins or orbitals brings, so the crystal may be unstable against one.", "The values with spin–orbit coupling rest on a further run, with no atom moved and the spins started along c. All the others leave it out.", "The hull is built from a list of measured and predicted phases of these elements, in the same method. Most of those were relaxed by a learned potential and then loosely by DFT, which in a few left the potential's cell as it was.", "In our tests the cohesive energies of 22 transition metals missed by 0.4 eV per atom on average, and a compound carries its elements' errors in proportion.", "The states at the Fermi level are averaged over about 0.1 eV.", "A label such as Pt1 counts that element's sites, in the structure's order.", "The formation energy is relative to fcc Pd (ferromagnetic in r²SCAN, unlike the real metal; the moments lower that metal by about 10 meV per Pd atom), fcc Pt and fcc Ag.", "Our list of phases has no other structure of this formula, so none was compared."], "caution": "Some of these results are doubtful; see the notes after them.", "values": {"formation_energy_eV_per_atom": -0.004, "energy_above_hull_meV_per_atom": 52, "cohesive_energy_eV_per_atom": 4.78, "band_gap_eV": 0.0, "states_at_fermi_level_per_eV_per_atom": 1.13, "unenhanced_sommerfeld_coefficient_mJ_per_K2_per_mol_of_atoms": 2.67, "density_g_per_cm3": 17.18, "volume_Å3_per_atom": 15.68, "magnetic_order": "ferromagnetic", "kind_of_order_is_decided_in_this_method": false, "net_moment_μB_per_formula_unit": 1.0, "formation_energy_with_spin_orbit_eV_per_atom": 0.005, "band_gap_with_spin_orbit_eV": 0.0, "dimensions_of_bonding": 3, "is_polar": false, "nearest_neighbours_Å": {"Ag–Ag": 2.77, "Pd–Pt": 2.77, "Pt–Pt": 2.77}, "neighbours": {"Pd": "12 Pt (4 at 2.77 and 8 at 2.78 Å) [cuboctahedron]", "Pt1": "4 Pd at 2.77 Å and 8 Pt at 2.78 Å [cuboctahedron]", "Pt2": "6 Pt (4 at 2.77 and 2 at 2.78 Å), 2 Pd at 2.78 Å and 4 Ag at 2.89 Å [cuboctahedron]", "Ag": "4 Ag at 2.77 Å and 8 Pt at 2.89 Å [cuboctahedron]"}, "shortest_distances_of_other_pairs_Å": {"Pd–Pd": 3.91}, "lowest_mixture_of_other_formulas": [{"formula": "PtAg", "space_group": "R-3m", "share_of_atoms": 0.5, "formation_energy_eV_per_atom": -0.082, "structure_is_from": "the Materials Project"}, {"formula": "PdPt3", "space_group": "Cmmm", "share_of_atoms": 0.5, "formation_energy_eV_per_atom": -0.03, "structure_is_from": "Alexandria"}], "energy_above_that_mixture_meV_per_atom": 52}, "structure": {"cell": {"a": 3.911, "c": 16.4}, "sites": [["Pd", "2a", 0, 0, 0], ["Pt", "2b", 0, 0, 0.5], ["Pt", "8g", 0, 0.5, 0.1202], ["Ag", "4e", 0, 0, 0.2503]], "relaxed_in": "r²SCAN", "before_relaxation": {"source": "a calculated one from the Alexandria database", "space_group": "I4/mmm", "cell": {"a": 3.946, "c": 16.541}, "sites": [["Pd", "2a", 0, 0, 0], ["Pt", "2b", 0, 0, 0.5], ["Pt", "8g", 0, 0.5, 0.1201], ["Ag", "4e", 0, 0, 0.2503]]}}, "notes_on_the_results": {"notes": ["The magnetic order is undecided, since the lowest states are too close to rank with confidence. DFT often gives a metal weak moments that the real one lacks, so this one's may not be real.", "Its states at the Fermi level have no value with spin–orbit coupling, since the ground state and the further runs with it and without it don't all have the same net moment, which may or may not be the coupling's doing.", "The moments vanish in a run with spin–orbit coupling, so the magnetic order that is given may exist only without it."]}, "run_times": {"relaxation_and_ground_state": ["The learned potential PET-MAD, first guess at the structure, which DFT may not use (8 atoms): 7 s on 4 vCPUs (AMD EPYC).", "r²SCAN single point, 12 runs (8 atoms): from 8 s (243 k-points, light settings) to 52 s (784 k-points, spin-polarised) on 4 vCPUs (Intel Xeon), summing to 4.3 min.", "r²SCAN single point, 2 runs (16 atoms, spin-polarised): 14 s (196 k-points, light settings) and 17 s (392 k-points) on 16 vCPUs (Intel Xeon).", "r²SCAN relaxation, 3 runs (8 atoms, spin-polarised): from 10 s (400 k-points, 5 steps) to 17 s (675 k-points, 4 steps) on 16 vCPUs (Intel Xeon), summing to 38 s.", "r²SCAN single point with band energies (8 atoms, 784 k-points, bands at 157 k-points, spin-polarised): 16 s on 16 vCPUs (Intel Xeon).", "r²SCAN single point with density of states (8 atoms, 144 k-points, 1,152-point k-mesh for the density of states, spin-polarised): 11 s on 16 vCPUs (Intel Xeon).", "r²SCAN+SOC single point with density of states, 2 runs (8 atoms, 144 k-points, 1,152-point k-mesh for the density of states): 28 to 36 s each on 16 vCPUs (Intel Xeon).", "r²SCAN+SOC single point with density of states (8 atoms, 144 k-points, 1,152-point k-mesh for the density of states): 3.3 min on 16 vCPUs (Intel Xeon).", "Together these used 1.9 vCPU-hours."]}}